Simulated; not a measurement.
{"formula": "LaInTeO6", "space_group": "P312", "property": "Seebeck coefficient against doping and temperature", "of": {"carriers": "holes"}, "method": {"name": "Boltzmann equation at a constant relaxation time, on HSE06's bands with spin–orbit coupling, as our own script fitted them to its levels and r²SCAN's", "program": "The DFT code and BoltzTraP2 26.3.1", "known_error": "In our only tests with gaps over 1 eV in r²SCAN, on three oxides and TiCoSb, whose gaps reach 2.2 eV, it fell short of all 14 measured coefficients, typically by a third."}, "notes": ["BoltzTraP2 interpolated the bands from 58 k-points that symmetry leaves distinct, and misses further points near the edges by about 2 meV.", "Each mass is that of one parabolic band with as many holes and the same conductivity or Seebeck coefficient.", "The values without an axis are for grains of all orientations side by side.", "While one sign of carrier conducts, the coefficient depends on how the relaxation time changes with energy, and not on its length. The second set of values has scattering in proportion to the density of states, which in doped crystals missed measurements by more, nearly always falling short, and sometimes had the wrong sign.", "Doping only moves the Fermi level in the static crystal's bands, which is crude at 10²¹ per cm³. Phonon drag and polarons are left out, and whether the crystal can be so doped or so heated isn't calculated.", "The remaining notes are on the crystal's structure and ground state.", "The gap in r²SCAN is typically 20 to 30% too narrow, by our tests."], "caution": "Some of these results are doubtful; see the notes after them.", "structure": {"cell": {"a": 5.402, "c": 5.137}, "sites": [["La", "1a", 0, 0, 0], ["In", "1d", "1/3", "2/3", 0.5], ["Te", "1f", "2/3", "1/3", 0.5], ["O", "6l", 0.38, 0.0317, 0.7144]], "relaxed_in": "r²SCAN", "starting_structure": "a calculated one from the Alexandria database"}, "values": {"net_doping_per_cm3": [1e+18, 1e+19, 1e+20, 1e+21], "seebeck_coefficient_microvolt_per_K": {"300 K": [756, 558, 362, 183], "600 K": [839, 641, 443, 247], "900 K": [871, 672, 474, 276]}, "seebeck_coefficient_with_scattering_by_density_of_states_microvolt_per_K": {"300 K": [655, 457, 263, 100], "600 K": [776, 577, 380, 191], "900 K": [836, 637, 439, 245]}, "seebeck_coefficient_by_axis_microvolt_per_K": {"a": {"300 K": [748, 549, 354, 177], "600 K": [836, 637, 439, 244], "900 K": [871, 672, 474, 276]}, "c": {"300 K": [769, 571, 374, 192], "600 K": [844, 645, 447, 250], "900 K": [871, 673, 474, 275]}}, "conductivity_over_relaxation_time_1e18_per_ohm_m_s": {"300 K": [0.0065, 0.064, 0.63, 5.5], "600 K": [0.0041, 0.041, 0.41, 3.8], "900 K": [0.003, 0.03, 0.3, 2.9]}, "conductivity_over_relaxation_time_by_axis_1e18_per_ohm_m_s": {"a": {"300 K": [0.0059, 0.059, 0.58, 4.9], "600 K": [0.0036, 0.036, 0.36, 3.3], "900 K": [0.0026, 0.026, 0.26, 2.5]}, "c": {"300 K": [0.0075, 0.075, 0.74, 6.8], "600 K": [0.0052, 0.052, 0.51, 4.9], "900 K": [0.0038, 0.038, 0.38, 3.7]}}, "fermi_level_below_the_valence_band_top_eV": {"300 K": [-0.16, -0.1, -0.04, 0.03], "600 K": [-0.39, -0.27, -0.16, -0.03], "900 K": [-0.64, -0.47, -0.29, -0.1]}, "conductivity_mass_in_electron_masses": {"300 K": [4.4, 4.4, 4.5, 5.1], "600 K": [6.9, 6.9, 6.9, 7.3], "900 K": [9.3, 9.3, 9.4, 9.8]}, "seebeck_mass_in_electron_masses": {"300 K": [7.6, 7.6, 7.7, 8.3], "600 K": [7.3, 7.3, 7.3, 7.1], "900 K": [6.2, 6.2, 6.2, 6.0]}, "highest_power_factor_over_relaxation_time_1e10_W_per_m_K2_s": {"300 K": 19, "600 K": 23, "900 K": 22}, "doping_at_that_power_factor_per_cm3": {"300 K": 1e+21, "600 K": 1e+21, "900 K": 1e+21}, "seebeck_coefficient_at_that_power_factor_microvolt_per_K": {"300 K": 183, "600 K": 247, "900 K": 276}, "gap_of_these_bands_eV": 4.67}, "ground_state": {"method": "r²SCAN", "program": "dft", "energy_above_hull_meV_per_atom": 13, "magnetic_order": "none"}, "notes_on_the_results": {"notes": ["The bands are r²SCAN's, corrected by a fit to HSE06's own levels at 43 k-points. Near the edges the fit misses a point that is left out of it by about 4 meV, on average.", "The bands have a gap of 4.67 eV, against a gap of 3.61 eV in r²SCAN with spin–orbit coupling. HSE06 places f bands only roughly, so these results would be unreliable if the narrow f bands of La lay near a band edge, which this calculation doesn't tell.", "Within 0.3 eV of their top, the valence bands have maxima at a point near k = (0.23, 0, 0) (one valley, in one spin–orbit branch), at a point near k = (0.67, −0.33, 0.15) (2 valleys, 0.03 eV lower), at a point near k = (0.23, 0, 0) (6 valleys, in one spin–orbit branch, 0.03 eV lower), at a point near k = (0.29, −0.14, 0.06) (6 valleys, in one spin–orbit branch, 0.09 eV lower) and further off at other points. Here k is in the reciprocal axes of the conventional cell. Valleys with a barrier of under 15 meV between them count as one. Where the coupling parts the spins, a valley that is named for a point may lie beside it.", "The highest power factor is sought among the dopings of 10¹⁷ to 10²¹ per cm³ that give the coefficient the carriers' own sign, and leave the Fermi level within 0.5 eV of the gap. At 300, 600 and 900 K it is still rising at one of those limits."]}, "run_times": {"this_property": ["r²SCAN+SOC single point with band energies, 2 runs (9 atoms, 81 k-points): 16 s (bands at 42 k-points) and 24 s (bands at 52 k-points) on 16 vCPUs (Intel Xeon).", "r²SCAN+SOC single point with band energies, 2 runs (9 atoms, 81 k-points): 11 s (bands at 4 k-points) and 13 s (bands at 13 k-points) on 4 vCPUs (AMD EPYC).", "Gaussian-process model of a hybrid's correction to the bands, 3 runs: 1 to 2 s each on 4 vCPUs (AMD EPYC), summing to 5 s.", "HSE06+SOC single point with band energies, 2 runs (9 atoms, 4×4×4 k-mesh, light settings): 1.7 min (bands at 12 k-points) and 4.9 min (bands at 18 k-points) on 16 vCPUs (Intel Xeon).", "BoltzTraP2, band interpolation and Boltzmann transport (9 atoms, 18 bands, 58 irreducible k-points): 8 s on 4 vCPUs (AMD EPYC).", "BoltzTraP2, band interpolation and search for valleys (9 atoms, 18 bands, 58 irreducible k-points): 3 s on 4 vCPUs (AMD EPYC).", "Together these used 2.0 vCPU-hours."]}}